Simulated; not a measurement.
{"formula": "CuZnGe2O6", "space_group": "C2/c", "property": "relaxed structure and formation energy", "method": {"name": "r²SCAN", "program": "dft", "known_error": "On oxides and halides in our tests, it missed measured formation enthalpies by 0.07 eV per atom and volumes by 1% on average. Its competing phases and elements may have used any of our builds. Put on one zero, their energies agreed within 0.13 meV per atom in nine of ten, but about one magnetic run in fifty ended in another state."}, "notes": ["The hull is built from a list of measured and predicted phases of these elements, in the same method. Most of those were relaxed by a learned potential and then loosely by DFT, which in a few left the potential's cell as it was.", "In our tests the cohesive energies of 22 transition metals missed by 0.4 eV per atom on average, and a compound carries its elements' errors in proportion.", "A label such as O1 counts that element's sites, in the structure's order.", "The formation energy is relative to fcc Cu, hcp Zn, diamond Ge and O₂ molecules.", "r²SCAN can choose the wrong magnetic order, or give one to a crystal that really has none."], "caution": "Some of these results are doubtful; see the notes after them.", "values": {"formation_energy_eV_per_atom": -1.531, "energy_above_hull_meV_per_atom": 54, "cohesive_energy_eV_per_atom": 4.55, "band_gap_eV": 1.16, "gap_is_direct": false, "least_direct_gap_eV": 1.28, "density_g_per_cm3": 5.52, "volume_Å3_per_atom": 11.13, "magnetic_order": "antiferromagnetic", "kind_of_order_is_decided_in_this_method": true, "net_moment_μB_per_formula_unit": 0.0, "dimensions_of_bonding": 3, "is_polar": false, "nearest_neighbours_Å": {"Ge–O": 1.73, "Cu–O": 1.91, "Zn–O": 2.04}, "neighbours": {"Cu": "6 O (2 at 1.91, 2 at 2.14 and 2 at 2.38 Å, the nearest two 173° apart) [CuO₆ octahedron, uneven bonds, angles 83 to 101°]", "Zn": "6 O (2 at 2.04, 2 at 2.10 and 2 at 2.18 Å) [ZnO₆ octahedron, angles 81 to 98°]", "Ge": "4 O (1 at 1.73, 1 at 1.74 and 2 at 1.79 Å) [GeO₄ tetrahedron, angles 105 to 119°]", "O1": "1 Ge at 1.74 Å, 2 Zn at 2.04 and 2.18 Å and 1 Cu at 2.14 Å", "O2": "1 Ge at 1.73 Å, 1 Cu at 1.91 Å and 1 Zn at 2.10 Å", "O3": "2 Ge at 1.79 Å (119° apart) and 1 Cu at 2.38 Å"}, "shortest_distances_of_other_pairs_Å": {"Cu–Zn": 3.03, "Ge–Ge": 3.08, "Zn–Zn": 3.08, "Cu–Ge": 3.18, "Zn–Ge": 3.35}, "lowest_mixture_of_other_formulas": [{"formula": "GeO2", "space_group": "P4_2/mnm", "share_of_atoms": 0.45, "formation_energy_eV_per_atom": -1.818, "structure_is_from": "the Materials Project"}, {"formula": "Zn2GeO4", "space_group": "P4_122", "share_of_atoms": 0.35, "formation_energy_eV_per_atom": -1.753, "structure_is_from": "Alexandria"}, {"formula": "CuO", "space_group": "C2/c", "share_of_atoms": 0.2, "formation_energy_eV_per_atom": -0.771, "structure_is_from": "the Materials Project"}], "energy_above_that_mixture_meV_per_atom": 54}, "structure": {"cell": {"a": 9.796, "b": 9.076, "c": 5.167, "beta": 104.24}, "sites": [["Cu", "4e", 0, 0.267, 0.25], ["Zn", "4e", 0, 0.9072, 0.25], ["Ge", "8f", 0.199, 0.4073, 0.7714], ["O", "8f", 0.1173, 0.0897, 0.1347], ["O", "8f", 0.1156, 0.2543, 0.6049], ["O", "8f", 0.14, 0.434, 1.0692]], "relaxed_in": "r²SCAN", "before_relaxation": {"source": "a calculated one from the Alexandria database", "space_group": "C2/c", "cell": {"a": 10.221, "b": 9.244, "c": 5.468, "beta": 110.06}, "sites": [["Cu", "4e", 0, 0.2451, 0.25], ["Zn", "4e", 0, 0.9004, 0.25], ["Ge", "8f", 0.1983, 0.4098, 0.7379], ["O", "8f", 0.1167, 0.0884, 0.1382], ["O", "8f", 0.1193, 0.2447, 0.6056], ["O", "8f", 0.1367, 0.4514, 0.9982]]}}, "notes_on_the_results": {"notes": ["DFT reaches this structure both by itself and after a learned potential has taken the relaxation's first steps. No distortion of lower symmetry was looked for, except any that an order of spins or orbitals brings, so the crystal may be unstable against one.", "In a separate calculation of its elastic constants at 0 K, a strain lowered the structure's energy, so it came out mechanically unstable. These values are for it undistorted.", "Through its 6 O, Cu shares edges with 3 Zn, and corners with 8 Ge. Through its 6 O, Zn shares edges with 3 Cu and 2 Zn, and corners with 6 Ge. Through its 4 O, Ge shares corners with 4 Cu, 3 Zn and 2 Ge (Ge–O–Ge 119°).", "The Zn₂GeO₄ in the mixture lies 8 meV per atom below a measured form, which is in space group R-3 (COD 9014631).", "Another structure of this formula, one from the Materials Project in space group C2/c too but with its atoms arranged differently, lies 8 meV per atom above the crystal.", "The band gap is indirect, from the zone-boundary point k = (1, 0, 0) to the zone-boundary point k = (0, 0, 0.5). The least direct gap lies at a point near k = (0.4, 0, 0.33). Here k is in the reciprocal axes of the conventional cell.", "Without a U, the gap in r²SCAN of a compound with moments on an open d shell can be several times too narrow."]}, "run_times": {"relaxation_and_ground_state": ["The learned potential PET-MAD, first guess at the structure, which DFT may not use (20 atoms): 19 s on 4 vCPUs (AMD EPYC).", "r²SCAN single point, 3 runs (20 atoms): from 15 s (90 k-points, light settings) to 18 s (48 k-points, spin-polarised) on 4 vCPUs (AMD EPYC), summing to 49 s.", "r²SCAN single point, 23 runs (spin-polarised): from 9 s (20 atoms, 96 k-points, light settings) to 32 s (40 atoms, 72 k-points, light settings) on 16 vCPUs (AMD EPYC), summing to 6.6 min.", "r²SCAN relaxation, 6 runs (spin-polarised): from 9 s (20 atoms, 30 k-points, 2 steps) to 67 s (40 atoms, 24 k-points, 10 steps) on 16 vCPUs (AMD EPYC), summing to 2.3 min.", "r²SCAN single point with band energies, 3 runs (20 atoms, 180 k-points, spin-polarised): from 26 s (bands at 15 k-points) to 44 s (bands at 97 k-points) on 16 vCPUs (AMD EPYC), summing to 1.7 min.", "Together these used 2.9 vCPU-hours."]}}